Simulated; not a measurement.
{"formula": "PuBrCl2", "space_group": "Cc", "property": "magnetic ground state among collinear orders", "method": {"name": "r²SCAN+rVV10", "program": "dft", "known_error": "On compounds of Ce, Yb and the actinides in our tests, it told rightly whether a magnet has a net moment or is an antiferromagnet in 29 of 41, and gave moments to 30 of 43 that have no magnetic order."}, "notes": ["The moments are spins alone, and a site's is that within a sphere whose radius is about 0.4 of its atom's shortest bond.", "The values with spin–orbit coupling rest on a further run, with no atom moved and the spins started along c. All the others leave it out. A small change in an actinide's spin doesn't show that the coupling matters little.", "A partly filled 5f shell has several states in r²SCAN, and a calculation can end in one that is up to 0.1 eV per atom above the lowest, with another gap and another ranking of the magnetic orders.", "The moments on plutonium are the spins alone, without the orbital moment, which opposes the spin and is usually as large or larger. The real moments on plutonium, and their order, may be quite different, or they may vanish. With five 5f electrons plutonium's real moment is about 1 μB at most, and with six it is zero, so a larger spin here doesn't mean a larger real moment.", "r²SCAN puts the filled 5f levels of plutonium too high and the empty ones too low, so the real gap may be much wider than r²SCAN's, as it was by 1.5 to 2 eV in our tests of three dioxides.", "With spin–orbit coupling a gap in r²SCAN+rVV10 is usually too narrow, so it needn't be nearer the real one than the gap without."], "caution": "Some of these results are doubtful; see the notes after them.", "values": {"magnetic_order": "ferromagnetic", "kind_of_order_is_decided_in_this_method": true, "net_moment_μB_per_formula_unit": 5.0, "magnetisation_T": 0.45, "site_moments_μB": {"Pu": 4.71, "Br": -0.04}, "with_spin_orbit": {"sizes_of_spin_moments_μB": {"Pu": 4.54}, "net_spin_moment_μB_per_formula_unit": 4.86}, "without_it_on_the_same_k_points": {"sizes_of_spin_moments_μB": {"Pu": 4.71}, "net_spin_moment_μB_per_formula_unit": 5.0}}, "structure": {"cell": {"a": 6.542, "b": 11.745, "c": 7.221, "beta": 110.51}, "sites": [["Pu", "4a", 0, 0.0917, 0], ["Br", "4a", 0.2643, 0.0815, 0.7543], ["Cl", "4a", 0.2618, 0.2492, 0.2457], ["Cl", "4a", 0.2715, 0.4237, 0.7471]], "relaxed_in": "r²SCAN+rVV10", "starting_structure": "a calculated one from the Alexandria database"}, "ground_state": {"method": "r²SCAN+rVV10", "program": "dft", "energy_above_hull_meV_per_atom": 87}, "notes_on_the_results": {"notes": ["By their coarse meshes of k-points, the list's energies can be several meV off.", "The pairs that Cl bridges at over 140° are Pu–Cl–Pu at 5.41 Å (176°).", "This is the lowest state found from 14 collinear starts. The list's distances and energies, per Pu, are from rougher runs with fewer k-points, on the structure relaxed from parallel spins. With the two compared states relaxed and with the full k-points, the best other state (spins opposed in 1/4 of the pairs at 4.20 Å, 1/4 at 5.41 Å and half at 6.72 Å) lies 1.7 meV per Pu higher. The best other state turns over less often than the simplest orders do, as with two layers up and two down, or unevenly, as with one spin in four. Against parallel spins, the lowest of the simplest lies at +6.0 meV per Pu with the full k-points. The list leaves out further states, from +6.3 up."]}}